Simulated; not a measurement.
{"fragment": "CH3N(CH3)CH2CHCH2", "formula": "C5H11N", "face": "NiSi(010)", "about": "Part of a network of reactions for the thermal atomic layer deposition of NiSi on itself. The slab was cut from the crystal at rev-vdW-DF2's lattice (a = 5.156, b = 3.364, c = 5.600 Å), and is 6.7 Å thick, with its lowest 40% of atoms held and Ni and Si outermost. In rev-vdW-DF2 its surface energy is 16% above that of the lowest face that was tried, (111), at chemical potentials midway between those of the film's equilibria with its two neighbouring solids. In rev-vdW-DF2's tests of this slab with Cl, CO and an adatom, a finer k-mesh than the energies' moved an energy of adsorption by up to 0.01 eV (0.9%), a wider cell (where the site was the same) by 0.05 eV (3.9%), and more held layers by 0.03 eV (2.3%), where the percentages are of those energies' mean size. Large adsorbates in the wide cell also shift the top atoms sideways, by up to 0.5 Å, which those tests don't cover. ", "method": "Plane-wave PAW DFT. rev-vdW-DF2 made the structures and vibrations, from starts that learned potentials proposed, and r²SCAN+rVV10, optB88-vdW and RPBE are single points on those structures. optB88-vdW is close kin to rev-vdW-DF2, so their agreement shows little, and RPBE has no dispersion, so it binds large fragments too weakly. A star marks what is adsorbed. Each fragment is alone in its cell on a clean face, where a film that grows is crowded and rough. Energies are electronic, with no zero-point energy unless they say so. The slab is Ni40Si40, with its lowest 32 atoms held, in a cell of 1.16 nm² by 25 Å, with a dipole correction. Its k-mesh is 2×2 shifted for structures and 3×3 shifted for energies, which are extrapolated from a Gaussian smearing of 0.2 eV. Each energy had a search for lower electronic states. rev-vdW-DF2's also tested for a magnet, and the other methods have spin only where it found one. Free molecules and solids were relaxed in rev-vdW-DF2 too, in cells and meshes of their own, and each method has one cutoff for them and the slab. Atoms count as bonded within 1.22 times the sum of their covalent radii plus 0.1 Å, and hollows of different stacking aren't told apart. Wavenumbers are with the slab held still, so by the reduced mass the stretch of a bond to one of its atoms is too low, by up to about half where that atom is much the lighter.", "search": "The learned potential PET-MAD relaxed 112 starts, which were made by docking it at random sites. It then tried 96 changes to the lowest. Another learned potential relaxed 144 more starts. DFT relaxed 2 of the proposed structures.", "known_errors": ["Against 9 binding energies of H, O and small molecules on Ru, Rh and Ir, derived from measurements, the mean absolute error was 0.33 eV (29% of the mean size) in rev-vdW-DF2, 0.49 (43%) in r²SCAN+rVV10, 0.33 (29%) in optB88-vdW and 0.29 (25%) in RPBE. In rev-vdW-DF2, all of them were too strong. RPBE's error is mostly that of NH₃ and two alkanes, which it binds too weakly or not at all. In rev-vdW-DF2, 7 differences between them of over 0.2 eV (0.61 on average) were 25% off, and 100% had the right sign. So rev-vdW-DF2 missed our pass mark (0.2 eV and 25%, with differences under 50% off and 85% right in sign). Trends between faces are barely tested. No measured case had a halogen, a precursor or a large ligand, or was on Mo or a compound.", "A random 75 early fragments were searched again, about three times as hard and from another seed. In rev-vdW-DF2 that found a state over 0.1 eV lower (3% of a mean formation energy) in 6 of them, by at most 0.8 eV. The larger ones among them had had about 50 to 65 starts on PET-MAD, where later ones have 112."], "first_starts_that_became_something_else_on_PET-MAD": {"CH3N(CH3)CHCHCH2* + H*": 1}, "adsorption_energy_eV": {"reaction": "CH3N(CH3)CH2CHCH2(g) → CH3N(CH3)CH2CHCH2*", "rev-vdW-DF2": -2.88, "r²SCAN+rVV10": -3.4, "optB88-vdW": -2.85, "RPBE": -1.24, "range": "2.16 eV, 83% of their mean size (0.55 eV without RPBE)", "signs": "agree"}, "formation_energy_eV": {"reaction": "5 CH4(g) + NH3(g) → CH3N(CH3)CH2CHCH2* + 6 H2(g)", "rev-vdW-DF2": 2.47, "r²SCAN+rVV10": 2.6, "optB88-vdW": 2.45, "RPBE": 4.92, "range": "2.47 eV, 79% of their mean size (0.15 eV without RPBE)", "signs": "agree"}, "desorption": {"about": "Whole, by detailed balance with an ideal gas, assuming that every collision sticks with no barrier, on 15 sites a nm². It may react sooner. The adsorbate's atoms vibrate harmonically on a rigid slab, with imaginary modes and those under 50 cm⁻¹ raised to that, which understates the entropy of what is loosely bound.", "°C": [200, 300, 400], "rev-vdW-DF2_zero_point_change_on_adsorbing_eV": 0.08, "free_energy_of_adsorption_at_10_Pa_eV": {"rev-vdW-DF2": [-1.27, -0.94, -0.62], "r²SCAN+rVV10": [-1.8, -1.47, -1.15], "optB88-vdW": [-1.24, -0.92, -0.59], "RPBE": [0.36, 0.69, 1.01]}, "log10_rate_constant_per_s": {"rev-vdW-DF2": [-9.6, -4.4, -0.8], "r²SCAN+rVV10": [-15.2, -9.0, -4.7], "optB88-vdW": [-9.3, -4.2, -0.6], "RPBE": [7.8, 10.0, 11.5], "range": [23.0, 19.0, 16.2], "range_without_RPBE": [5.9, 4.8, 4.1]}}, "in_rev-vdW-DF2": {"bonded": "C to 1 Si (×2); N to 1 Si", "bonds_to_the_slab_Å": {"C1–Si(s)": [1.95], "C4–Si(s)": [1.95], "N9–Si(s)": [2.09]}, "own_bonds_Å": {"C1–C4": 1.55, "C4–C6": 1.52, "C6–N9": 1.51, "N9–C10": 1.48, "N9–C14": 1.49}, "bader_charge_e": -1.26, "bader_charges_e": {"C1": -0.62, "C4": -0.56, "C6": 0.26, "N9": -1.1, "C10": 0.27, "C14": 0.27}, "work_function_eV": {"clean": 5.01, "with_it": 3.73}, "largest_move_of_a_slab_atom_Å": 0.18, "wavenumbers_cm-1": "94 125 180 187 226 241 274 290 319 380 426 452 480 509 562 687 798 896 930 940 994 1012 1050 1075 1103 1135 1174 1176 1208 1242 1286 1317 1376 1383 1399 1418 1424 1425 1440 1449 2748 2888 2892 2911 2917 2934 2947 2986 3013 3027 3038", "poses_and_their_eV_above_it_on_the_structures_mesh": [["C to 1 Si (×2); N to 1 Si", 0.0], ["C to 1 Si (×2); N to 1 Ni", 0.23]], "structure_Å": "C1 0.00 0.00 1.78; H2 0.75 0.15 2.59; H3 -0.85 0.68 2.00; C4 -0.52 -1.46 1.78; H5 -1.36 -1.53 2.49; C6 0.57 -2.43 2.23; H7 0.76 -2.30 3.32; H8 1.53 -2.20 1.71; N9 0.30 -3.90 2.02; C10 -1.05 -4.27 2.51; H11 -1.16 -3.95 3.56; H12 -1.16 -5.36 2.44; H13 -1.83 -3.80 1.89; C14 1.31 -4.67 2.81; H15 1.15 -4.47 3.88; H16 2.32 -4.36 2.51; H17 1.19 -5.74 2.60; Si(s) 0.77 0.67 0.13; Si(s) -1.36 -1.71 0.04; Si(s) 0.77 -4.27 0.02"}, "run_times": ["a search for a fragment's poses with the learned potential PET-MAD (97 atoms): 645 s on 16 vCPUs (AMD EPYC).", "relaxations with a learned potential, and not DFT (97 atoms): 23 s on one shared H100.", "rev-vdW-DF2 relaxation of a slab, 3 runs (80 to 97 atoms): 40 to 193 s each on 16 vCPUs (AMD EPYC, Intel Xeon).", "rev-vdW-DF2 single point on a slab, with a search for lower electronic states, 3 runs (80 to 97 atoms): 38 to 545 s each on 16 vCPUs (AMD EPYC, Intel Xeon).", "r²SCAN+rVV10 single point on a slab, with a search for lower electronic states, 2 runs (80 to 97 atoms): 402 to 477 s each on 16 vCPUs (Intel Xeon).", "optB88-vdW single point on a slab, with a search for lower electronic states, 2 runs (80 to 97 atoms): 35 to 65 s each on 16 vCPUs (AMD EPYC).", "RPBE single point on a slab, with a search for lower electronic states, 2 runs (80 to 97 atoms): 28 to 63 s each on 16 vCPUs (AMD EPYC, Intel Xeon).", "rev-vdW-DF2 force constants of an adsorbate by finite differences in the DFT code, 3 runs (97 atoms): 577 to 1,463 s each on 16 vCPUs (AMD EPYC, Intel Xeon)."]}